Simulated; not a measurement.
{"formula": "ScRh2Sb", "space_group": "P4/mmm", "property": "Bader charges", "method": {"name": "r²SCAN, with Bader's analysis of the density", "program": "our DFT code", "known_error": "In our tests on over 100 crystals, our DFT code's and VASP's mean charges of an element differed by 0.01 e in the median, and by about 0.3 e at most, in perchlorates, where our DFT code's match a calculation with all the electrons."}, "notes": ["A Bader charge is not an oxidation state: in a salt it's usually smaller, and in an alloy it also counts how the atoms share the space.", "Our own script averages the atoms' charges, and gives any maximum of the density on a bond between two like atoms of a non-metal or metalloid to those atoms.", "Electrons between the atoms, as in an electride, count as an atom's unless the density has a maximum there.", "The values leave out spin–orbit coupling."], "caution": "The crystal's structure or ground state is in some doubt; see the notes after the results.", "values": {"mean_charges_e": {"Sc": 1.61, "Rh": -0.83, "Sb": 0.04}, "mean_basin_volumes_Å3": {"Sc": 9.8, "Rh": 18.8, "Sb": 19.3}}, "structure": {"cell": {"a": 4.258, "c": 3.676}, "sites": [["Sc", "1a", 0, 0, 0], ["Rh", "2e", 0, 0.5, 0.5], ["Sb", "1c", 0.5, 0.5, 0]], "relaxed_in": "r²SCAN", "starting_structure": "a calculated one from the Open Quantum Materials Database"}, "ground_state": {"method": "r²SCAN", "program": "our DFT code", "energy_above_hull_meV_per_atom": 90, "magnetic_order": "none"}, "notes_on_the_results": {"notes": ["The remaining notes are on the crystal's structure and ground state.", "Another structure of this formula, one from OQMD in space group I4/mmm, lies 64 meV per atom below the crystal."]}, "run_times": {"this_property": ["Our DFT code, r²SCAN single point with Bader charges (4 atoms, 3,146 k-points): 25 s on 4 vCPUs (Intel Xeon)."]}}